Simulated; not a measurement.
{"formula": "CaNi5Si2", "space_group": "Immm", "property": "orbital make-up of the electronic states", "method": {"name": "r²SCAN, with Löwdin's projections of the states", "program": "our DFT code", "known_error": "In our tests on 61 crystals, our DFT code and VASP agreed within 0.05 eV on a centre and 1 point on a share nine times in ten, but another choice of orbitals often changes a share by 10 to 60% of itself, and typically moves a centre by 0.1 eV, or by 0.3 for an early metal's d and 0.7 for a metal's p."}, "notes": ["Our DFT code projects the states on free atoms' orbitals, made orthogonal by Löwdin's method, and our own script averages over energy, so counts and shares are approximate.", "A shell's centre is the mean energy of the middle 80% of its filled states, over all its element's atoms, and its marks are the means around their 10% and 90% points. Its count includes its share of the bonds, so a formally empty shell has one too.", "Energies are from the Fermi level, and states are counted down to −12 eV, or −17 for Si 3p. A shell may have gaps between its marks, so its centre is a mean and needn't be a level. Weight in a distant band can pull a mark far out, and the centre too.", "Densities of states are of both spins, and are converged to about 5%, except beside narrow peaks and in dips. Those at the Fermi level are averaged over about 0.1 eV, so beside a steep edge they take in its tail.", "The rest of the states lies in shells that aren't named, such as most elements' outer s, or in no orbital, as between the atoms. Most metals' empty p shells aren't projected on, so their neighbours' counts and shares take in part of that weight.", "The empty d shell of Ca is projected on for the shares, and not for the counts.", "The d shell of Ca is wide enough to take in part of the neighbours' states, so its weight at the Fermi level can be too high."], "structure": {"cell": {"a": 3.55, "b": 6.529, "c": 9.133}, "sites": [["Ca", "2a", 0, 0, 0], ["Ni", "2d", 0.5, 0, 0.5], ["Ni", "8l", 0, 0.1876, 0.3489], ["Si", "4j", 0.5, 0, 0.257]], "relaxed_in": "r²SCAN", "starting_structure": "a calculated one from the Alexandria database"}, "values": {"filled_shells": {"Ni 3d": {"electrons_per_atom": 8.9, "centre_eV": -2.12, "lower_mark_eV": -3.8, "upper_mark_eV": -0.9}, "Si 3p": {"electrons_per_atom": 3.2, "centre_eV": -4.13, "lower_mark_eV": -6.1, "upper_mark_eV": -1.2}}, "states_at_the_fermi_level_per_eV_per_atom": 0.51, "mean_states_per_eV_per_atom_in_ranges_from_the_fermi_level": {"−1.5 to 0 eV": 1.26, "−0.3 to 0 eV": 0.52, "0 to 0.3 eV": 0.48, "0 to 1.5 eV": 0.47}, "shares_at_the_fermi_level_percent": {"Ni 3d": 58, "Si 3p": 20, "Ca 3d": 9, "the rest": 12}, "states_at_the_fermi_level_per_eV_per_atom_of_its_element": {"Ca 3d": 0.38, "Ni 3d": 0.47, "Si 3p": 0.41}}, "ground_state": {"method": "r²SCAN", "program": "our DFT code", "energy_above_hull_meV_per_atom": 34, "magnetic_order": "none"}, "notes_on_the_results": {"notes": ["Within 1.5 eV of the Fermi level the density of states, per eV and atom and averaged over about 0.1 eV, is highest (2.53) at the lower end of that range. Within 1.5 eV of the Fermi level it is lowest (0.37) at the upper end of that range."]}, "run_times": {"this_property": ["Our DFT code, r²SCAN single point with density of states, 2 runs (8 atoms, 11×11×11 k-mesh, 21×21×21 k-mesh for the density of states): 45 to 49 s each on 16 vCPUs (AMD EPYC).", "Of these, the runs added for the analysis of the shells (methods run: r²SCAN) used 12 vCPU-minutes.", "Of these, the runs added for the analysis of the Fermi level (methods run: r²SCAN) used 13 vCPU-minutes.", "A calculation may also rest on runs that weren't added for it."]}}